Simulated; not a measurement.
{"formula": "BaZn2F7", "space_group": "Cmmm", "property": "magnetic ordering temperature, exchange couplings and magnons", "method": {"name": "r²SCAN linear response, with a classical Monte Carlo", "program": "The DFT code and UppASD 6.0.2", "known_error": "Our tests had too few crystals with such spins to give its error, but a weak ferromagnet's temperature can be over ten times too high."}, "notes": ["These values belong to the calculated collinear order, which may well not be the real one, and another order would have others.", "The spins are turned slightly, with all the electrons free to relax, and the energy is mapped on E = −Σ J e·e over pairs of unit vectors, so a positive J favours parallel spins.", "The response is on a k-mesh of 832 points, with 112 empty bands and a smearing of 0.1 eV.", "The Curie–Weiss temperature is much rougher than an ordering temperature, and can have the wrong sign where couplings compete.", "An element's sites are numbered as they come in the structure.", "The remaining notes are on the crystal's structure and ground state.", "r²SCAN can give a metal moments that are too large, or that the real one lacks, and can choose the wrong order."], "caution": "Some of these results are doubtful; see the notes after them.", "structure": {"cell": {"a": 6.426, "b": 10.471, "c": 3.901}, "sites": [["Ba", "2a", 0, 0, 0], ["Zn", "4j", 0, 0.3107, 0.5], ["F", "2c", 0.5, 0, 0.5], ["F", "4i", 0, 0.2959, 0], ["F", "8q", 0.1875, 0.1403, 0.5]], "relaxed_in": "r²SCAN", "starting_structure": "a calculated one from the Alexandria database"}, "values": {"curie_temperature_K": null}, "ground_state": {"method": "r²SCAN", "program": "dft", "energy_above_hull_meV_per_atom": 80, "magnetic_order": "ferromagnetic"}, "notes_on_the_results": {"notes": ["None of the figures below is given as a value, since its spins lie on molecules or small clusters, whose atoms turn together, and the model takes each atom for a spin of its own.", "An oxide or a halide without a gap is often a false metal, whose couplings can be far from the real crystal's.", "In this calculation it is a metal. Its spins are Zn 0.26, F1 0.17 and F3 0.08 μB, with what they induce around them.", "The chief couplings in meV, each with the first atom's number of such neighbours: Zn–F1 +23.3 (1 at 1.98 Å); Zn–F3 +7.5 (2 at 2.07 Å), +5.4 (2 at 2.15 Å); F3–F3 +7.4 (1 at 2.41 Å), 0.00 (1 at 2.43 Å); F1–F3 +9.0 (4 at 2.49 Å); Zn–Zn +22.0 (2 at 3.90 Å). They are chosen by strength, number and nearness, and the strongest left out is Zn–Zn +7.8 (1 at 3.96 Å).", "All of one atom's couplings add up to: Zn +93.5, F1 +85.0, F3 +35.9 meV. The model fades them out between 7 and 14 Å, and each sum is of the faded ones, though the chief couplings are given whole.", "In the model this order is stable against every small turn, so no spiral, canting or other order lies lower.", "In a classical Monte Carlo (UppASD) it orders at 157 K, against 274 K in mean field. Moments this small change their size as they turn, which the model leaves out, so the temperatures may be wrong by a factor of two or more. The Curie–Weiss temperature is +270 K.", "Magnons, by UppASD's linear spin-wave theory without anisotropy: their band is 1430 meV wide, and the stiffness D of ħω = Dq² is 864 meV Å², the geometric mean of three principal values that run from 590 to 1200. That is an exchange stiffness A of 2.6 pJ/m. The higher magnons would be broadened by the electrons' spin flips. The model holds these small moments at a fixed size, so its magnons may be far off.", "The remaining notes are on the crystal's structure and ground state.", "The crystal lies 80 meV per atom above another structure of this formula, one built by analogy with a form of BaZnGaF₇, in space group P2_1/c.", "The crystal's carriers and moments are those of holes in its anions' p bands. A functional without exact exchange spreads such holes too far, and so can a hybrid on the same symmetric structure. A real crystal would probably trap them, on single anions or in bonds between two, and not be a magnetic metal."]}, "run_times": {"this_property": ["r²SCAN single point (10 atoms, 120 k-points, spin-polarised, light settings): 11 s on 4 vCPUs (Intel Xeon).", "r²SCAN single point with exchange couplings (10 atoms, 832 k-points, spin-polarised): 60 min on 16 vCPUs (Intel Xeon).", "UppASD, classical Heisenberg Monte Carlo temperature scan with the model's ground state and spin waves (7 spins and 2,166 couplings per cell, supercells of some thousands of spins): 22 s on 16 vCPUs (Intel Xeon).", "Together these used 16 vCPU-hours."]}}